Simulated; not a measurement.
{"formula": "C20H28Na2O26Zn", "space_group": "C2/m", "property": "electric field gradients and quadrupole couplings", "method": {"name": "r²SCAN+rVV10", "program": "dft", "known_error": "In our tests on 74 crystals, 83 quadrupole couplings of various elements lay typically 10% from the measured ones, and within 25% four times in five, though small ones can be far off."}, "notes": ["The gradients are for atoms at rest. Vzz is the tensor's principal value of largest size. A coupling is the size of eQVzz/h, for the isotope's tabulated quadrupole moment Q (Stone, IAEA, INDC(NDS)-0833, 2021). A site's number counts its element's sites in the structure's order.", "Our tests had no ²H. Where water or a CH₃, NH₃ or NH₄ group turns, a measured coupling is an average, and can be far smaller.", "The remaining notes are on the crystal's structure and ground state.", "The gap in r²SCAN+rVV10 is typically 20 to 30% too narrow, by our tests."], "caution": "Some of these results are doubtful; see the notes after them.", "structure": {"cell": {"a": 6.992, "b": 20.226, "c": 10.229, "beta": 101.96}, "sites": [["Na", "4i", 0.3166, 0, 0.327], ["Zn", "2a", 0, 0, 0], ["H", "4h", 0, 0.1258, 0.5], ["H", "4h", 0, 0.3664, 0.5], ["H", "8j", 0.0832, 0.3727, 0.0635], ["H", "8j", 0.0883, 0.1301, 0.0607], ["H", "8j", 0.1035, 0.0391, 0.7765], ["H", "8j", 0.1302, 0.461, 0.94], ["H", "8j", 0.2169, 0.2486, 0.1582], ["H", "8j", 0.2251, 0.4617, 0.3993], ["C", "4h", 0, 0.1791, 0.5], ["C", "4h", 0, 0.3129, 0.5], ["C", "8j", 0.101, 0.2111, 0.6141], ["C", "8j", 0.1005, 0.281, 0.6142], ["C", "8j", 0.2005, 0.1645, 0.7233], ["C", "8j", 0.1983, 0.3286, 0.7218], ["O", "4g", 0, 0.1011, 0], ["O", "4g", 0, 0.4025, 0], ["O", "4i", 0.0346, 0, 0.7999], ["O", "4i", 0.3012, 0, 0.0868], ["O", "4i", 0.3274, 0, 0.5625], ["O", "8j", 0.1963, 0.1042, 0.6991], ["O", "8j", 0.1963, 0.3879, 0.6985], ["O", "8j", 0.2161, 0.1943, 0.1618], ["O", "8j", 0.2148, 0.3121, 0.1637]], "relaxed_in": "r²SCAN+rVV10", "starting_structure": "a measured one from the Crystallography Open Database"}, "values": {"sites": {"Na": {"Vzz_1e21_V_per_m2": 0.99, "asymmetry": 0.29, "Vzz_axis": "at 90° to its shortest bond (to O)", "isotope": "23Na", "quadrupole_coupling_size_MHz": 2.5, "highest_NQR_line_MHz": 1.27}, "Zn": {"Vzz_1e21_V_per_m2": -0.47, "asymmetry": 0.19, "isotope": "67Zn", "quadrupole_coupling_size_MHz": 1.38, "highest_NQR_line_MHz": 0.41}, "H1": {"Vzz_1e21_V_per_m2": 2.83, "asymmetry": 0.02, "isotope": "2H", "quadrupole_coupling_size_MHz": 0.196, "highest_NQR_line_MHz": 0.148}, "H2": {"Vzz_1e21_V_per_m2": 2.8, "asymmetry": 0.02, "isotope": "2H", "quadrupole_coupling_size_MHz": 0.194, "highest_NQR_line_MHz": 0.146}, "H3": {"Vzz_1e21_V_per_m2": 3.34, "asymmetry": 0.12, "isotope": "2H", "quadrupole_coupling_size_MHz": 0.231, "highest_NQR_line_MHz": 0.18}, "H4": {"Vzz_1e21_V_per_m2": 3.58, "asymmetry": 0.14, "isotope": "2H", "quadrupole_coupling_size_MHz": 0.247, "highest_NQR_line_MHz": 0.194}, "H5": {"Vzz_1e21_V_per_m2": 3.39, "asymmetry": 0.12, "isotope": "2H", "quadrupole_coupling_size_MHz": 0.234, "highest_NQR_line_MHz": 0.183}, "H6": {"Vzz_1e21_V_per_m2": 3.0, "asymmetry": 0.12, "isotope": "2H", "quadrupole_coupling_size_MHz": 0.207, "highest_NQR_line_MHz": 0.161}, "H7": {"Vzz_1e21_V_per_m2": 0.82, "asymmetry": 0.53, "isotope": "2H", "quadrupole_coupling_size_MHz": 0.057, "highest_NQR_line_MHz": 0.05}, "H8": {"Vzz_1e21_V_per_m2": 3.78, "asymmetry": 0.13, "isotope": "2H", "quadrupole_coupling_size_MHz": 0.261, "highest_NQR_line_MHz": 0.204}, "C1": {"Vzz_1e21_V_per_m2": 3.93, "asymmetry": 0.25}, "C2": {"Vzz_1e21_V_per_m2": 3.96, "asymmetry": 0.25}, "C3": {"Vzz_1e21_V_per_m2": 2.61, "asymmetry": 0.45}, "C4": {"Vzz_1e21_V_per_m2": 2.49, "asymmetry": 0.53}, "C5": {"Vzz_1e21_V_per_m2": 3.59, "asymmetry": 0.29}, "C6": {"Vzz_1e21_V_per_m2": 3.43, "asymmetry": 0.59}, "O1": {"Vzz_1e21_V_per_m2": -15.0, "asymmetry": 0.57, "isotope": "17O", "quadrupole_coupling_size_MHz": 9.31, "highest_NQR_line_MHz": 2.64}, "O2": {"Vzz_1e21_V_per_m2": -12.1, "asymmetry": 0.81, "isotope": "17O", "quadrupole_coupling_size_MHz": 7.47, "highest_NQR_line_MHz": 2.04}, "O3": {"Vzz_1e21_V_per_m2": -12.2, "asymmetry": 0.84, "isotope": "17O", "quadrupole_coupling_size_MHz": 7.58, "highest_NQR_line_MHz": 2.06}, "O4": {"Vzz_1e21_V_per_m2": -11.1, "asymmetry": 0.84, "isotope": "17O", "quadrupole_coupling_size_MHz": 6.88, "highest_NQR_line_MHz": 1.87}, "O5": {"Vzz_1e21_V_per_m2": -13.5, "asymmetry": 0.9, "isotope": "17O", "quadrupole_coupling_size_MHz": 8.35, "highest_NQR_line_MHz": 2.24}, "O6": {"Vzz_1e21_V_per_m2": -14.4, "asymmetry": 0.41, "isotope": "17O", "quadrupole_coupling_size_MHz": 8.89, "highest_NQR_line_MHz": 2.59}, "O7": {"Vzz_1e21_V_per_m2": -14.9, "asymmetry": 0.16, "isotope": "17O", "quadrupole_coupling_size_MHz": 9.22, "highest_NQR_line_MHz": 2.75}, "O8": {"Vzz_1e21_V_per_m2": 11.0, "asymmetry": 0.14, "isotope": "17O", "quadrupole_coupling_size_MHz": 6.8, "highest_NQR_line_MHz": 2.03}, "O9": {"Vzz_1e21_V_per_m2": 10.0, "asymmetry": 0.85, "isotope": "17O", "quadrupole_coupling_size_MHz": 6.2, "highest_NQR_line_MHz": 1.68}}}, "ground_state": {"method": "r²SCAN+rVV10", "program": "dft", "energy_above_hull_meV_per_atom": 89, "magnetic_order": "none"}, "notes_on_the_results": {"notes": ["Where the asymmetry is near 1, Vzz's sign and axis say little.", "The remaining notes are on the crystal's structure and ground state.", "Its volume ends 5% smaller than in the measured structure from which it began. The calculation leaves out thermal and zero-point expansion."]}, "run_times": {"this_property": ["r²SCAN+rVV10 single point with electric field gradients (77 atoms, 60 k-points): 37 s on 16 vCPUs (AMD EPYC)."]}}